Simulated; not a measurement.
{"formula": "EuNi2SiP", "space_group": "I4mm", "property": "Bader charges", "method": {"name": "r²SCAN, with Bader's analysis of the density", "program": "our DFT code", "known_error": "In our tests on over 100 crystals, our DFT code's and VASP's mean charges of an element differed by 0.01 e in the median, and by about 0.3 e at most, in perchlorates, where our DFT code's match a calculation with all the electrons."}, "notes": ["A Bader charge is not an oxidation state: in a salt it's usually smaller, and in an alloy it also counts how the atoms share the space.", "Our own script averages the atoms' charges, and gives any maximum of the density on a bond between two like atoms of a non-metal or metalloid to those atoms.", "Electrons between the atoms, as in an electride, count as an atom's unless the density has a maximum there.", "The remaining notes are on the crystal's structure and ground state.", "r²SCAN puts Eu's filled 4f levels too high, which narrows the gap of a compound of divalent Eu or closes it, and its volume can be 5% too small. It also binds trivalent Eu too weakly, by about 0.6 eV for each Eu atom beyond its usual error, in our test against measurement.", "r²SCAN can choose the wrong magnetic order in a metal."], "values": {"mean_charges_e": {"Eu": 1.37, "Ni": -0.24, "Si": 0.08, "P": -0.98}, "mean_basin_volumes_Å3": {"Eu": 16.8, "Ni": 12.8, "Si": 14.7, "P": 17.9}}, "structure": {"cell": {"a": 3.965, "c": 9.53}, "sites": [["Eu", "2a", 0, 0, 0], ["Ni", "4b", 0, 0.5, 0.246], ["Si", "2a", 0, 0, 0.3688], ["P", "2a", 0, 0, 0.6255]], "relaxed_in": "r²SCAN", "starting_structure": "a calculated one from the Open Quantum Materials Database"}, "ground_state": {"method": "r²SCAN", "program": "our DFT code", "energy_above_hull_meV_per_atom": 8, "magnetic_order": "antiferromagnetic"}, "run_times": {"this_property": ["Our DFT code, r²SCAN single point with Bader charges (10 atoms, 600 k-points, spin-polarised): 60 s on 16 vCPUs (AMD EPYC)."]}}